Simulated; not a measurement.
{"material": "amorphous Mo₄₂Cu₃₆Al₂₂", "nominal_atomic_percent": {"Al": 22.0, "Cu": 36.0, "Mo": 42.0}, "how_its_cells_were_made": "The learned potential PET-MAD-S 1.6 cooled 6 melts of about 100 atoms (starting temperature 2000 to 2300 K) at 22 to 25 K/ps, with its pressure corrected to DFT's, to 45% of their starting temperature, and then to 300 K in a few ps. VASP, in r²SCAN at one k-point, without spin, then relaxed each glass's atoms and volume at 0 K. So fast a quench leaves more disorder than a real glass has, and the composition may really crystallise or unmix.", "caution": "Some of these results are doubtful; see the notes after them.", "cell": "Number 5 of 5. One cell's values scatter about the glass's.", "atoms_in_the_cell": {"Al": 22, "Cu": 36, "Mo": 42}, "structure": {"method": "A learned potential's quench, relaxed in r²SCAN by VASP.", "cubic_cell_side_angstrom": 11.264, "positions_angstrom": {"Al": [[2.31, 4.2, 10.45], [4.99, 10.34, 8.16], [10.95, 0.32, 1.05], [3.99, 1.6, 0.67], [9.48, 9.83, 8.7], [4.19, 3.15, 5.69], [6.01, 3.67, 8.43], [0.45, 8.98, 5.06], [10.08, 3.38, 4.86], [8.49, 1.18, 4.67], [4.45, 4.09, 1.35], [4.88, 7.49, 7.82], [6.3, 2.12, 2.32], [4.15, 6.34, 3.52], [0.91, 1.67, 8.33], [8.78, 2.98, 9.47], [7.16, 10.45, 9.86], [9.5, 4.83, 2.31], [7.92, 7.71, 5.12], [9.02, 7.36, 9.72], [0.69, 1.83, 3.25], [2.3, 5.12, 5.95]], "Cu": [[5.83, 3.11, 10.84], [8.62, 5.32, 5.65], [5.45, 1.67, 7.19], [3.38, 3.38, 8.14], [8.22, 2.7, 0.66], [11.2, 3.31, 9.84], [1.08, 4.25, 7.92], [8.82, 8.62, 2.74], [2.11, 2.96, 1.54], [9.54, 0.92, 8.1], [6.5, 4.04, 5.96], [11.13, 11.2, 9.85], [10.41, 3.04, 7.25], [4.4, 1.4, 9.44], [3.5, 7.06, 5.81], [2.88, 4.15, 3.76], [11.12, 5.24, 5.93], [8.05, 2.54, 6.92], [6.37, 0.85, 0.21], [8.96, 0.76, 10.61], [6.17, 1.77, 4.78], [0.49, 4.41, 3.35], [5.43, 4.1, 3.69], [0.55, 4.89, 0.85], [5.92, 6.25, 5.25], [1.56, 1.5, 10.87], [4.64, 5.21, 7.08], [9.57, 2.19, 2.73], [7.54, 5.97, 3.41], [9.58, 4.81, 11.09], [1.05, 7.24, 6.57], [10.83, 2.74, 0.85], [2.63, 5.49, 1.83], [7.83, 3.54, 3.85], [6.96, 1.47, 9.1], [6.89, 4.49, 1.61]], "Mo": [[5.05, 10.99, 2.59], [7.23, 5.23, 10.28], [7.32, 8.72, 7.66], [1.53, 6.86, 3.72], [7.18, 6.12, 7.86], [8.24, 0.05, 1.88], [3.61, 8.65, 1.59], [6.03, 8.12, 3.05], [0.21, 6.04, 9.67], [7.99, 6.85, 0.95], [2.33, 11.24, 1.94], [3.19, 8.98, 4.09], [9.8, 7.54, 7.05], [10.6, 7.22, 0.94], [2.43, 10.78, 9.17], [2.95, 0.93, 6.92], [0.49, 8.41, 9.11], [5.3, 6.66, 0.9], [0.6, 8.93, 2.38], [4.66, 5.6, 9.86], [6.66, 9.43, 1.06], [3.53, 1.63, 3.61], [10.28, 10.76, 3.45], [2.79, 9.22, 7.03], [6.28, 7.99, 10.11], [1.93, 11.13, 4.66], [3.54, 8.33, 9.85], [7.15, 10.26, 4.01], [1.39, 9.68, 0.08], [1.5, 2.66, 5.74], [0.5, 10.32, 7.34], [10.3, 6.95, 4.09], [10.94, 0.87, 5.73], [4.38, 10.4, 11.01], [2.55, 6.33, 8.51], [9.56, 9.43, 0.22], [7.32, 11.16, 6.82], [9.43, 5.17, 8.21], [5.52, 8.84, 5.73], [4.64, 11.07, 5.36], [2.0, 7.04, 0.07], [9.27, 9.96, 5.77]]}}, "density": {"method": "The volume that VASP's r²SCAN gave after the learned potential's quench.", "known_error": "Against 31 measured amorphous metals it was 3% high on average, and its root-mean-square error in a change was 9%.", "g_per_cm3": 8.03}, "resistivity": {"method": "Calculated by the Kubo–Greenwood formula, in r²SCAN without spin, by our plane-wave PAW DFT code, at 500 eV on a shifted 3×3×3 mesh. The formula's delta function is broadened to a half-width of 0.1 eV at 1/e of its height. The conductivity is averaged over the axes. The structure is VASP's relaxed one, with no thermal motion, so the temperature enters only by the Fermi function. Spin–orbit coupling, localisation beyond the cell, and a real sample's impurities, voids and surfaces are left out.", "known_error": "It narrowly missed our bar on 93 measured amorphous metals with under 40% of Mn, Fe and Co. It was about 10% low on average, and the root-mean-square error of the logarithm was 26% (32% among films), against 53% for one constant. By a split made afterwards, the 71 that are based on transition metals give 21% against 28%, with 83% of clearly different pairs in the right order, where our bar is 85%. All ten that measure over 300 µΩ cm came out at 0.4 to 0.7 of that. Only one of the 93 held nitrogen, and none was a boride or phosphide of an early transition metal.", "at_300_k_microohm_cm": 158.0, "at_other_broadenings_microohm_cm": {"0.05 eV": 171.0, "0.2 eV": 148.0, "0.4 eV": 146.0}, "notes_on_the_results": {"cautions": ["Among the checked alloys that were calculated at 100 to 200 µΩ cm, one constant did as well as this method (22%), so a small difference from another such alloy may not be real."]}}, "density_of_states": {"method": "Our sums over the same levels, in r²SCAN without spin, by our plane-wave PAW DFT code, each broadened by exp(−x²/s²) with s = 0.15 eV, and counting both spins.", "known_error": "It wasn't checked against measurements. A measured Sommerfeld coefficient is larger than the bare one, by the electrons' coupling to vibrations and spins.", "at_the_fermi_level_per_ev_and_atom": 0.51}, "notes_on_the_results": {"caution": ["Some or all of this alloy's cells have partly unmixed, into domains about as wide as a cell. So the values can depend on the cell's size, and needn't be a uniform glass's."]}, "run_times": ["r²SCAN ground state and Kubo–Greenwood sums in our DFT code (100 atoms): 188 s on 16 vCPUs (AMD EPYC)."]}